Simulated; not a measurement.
{"series": "added F (3 for each (1×1) cell), on bare B2 (110) faces of the class: metal", "what_changes": "the material, and with it the slab's cell and thickness", "about": "These values are gathered from the members' own records, and the series may have further members that aren't given here. A pair of members is compared in the methods that have both. The methods disagree on it if two put it in opposite orders, each by more than any stated margin, and it's otherwise too close to tell if one is within that margin. Signs are counted likewise. A percentage is null where the mean size is within the margin. Agreement between methods doesn't show that they're right.", "quantities": [{"quantity": "the mean energy of 1/2 F₂(g) → F(surface), in eV", "methods_and_checks": ["r²SCAN+rVV10, on the lowest structures that a search on learned potentials and DFT's relaxations found. A mean or a change counts from the starting surface. RPBE and rev-vdW-DF2 are single points on the r²SCAN+rVV10 structures and lattice, and of those only rev-vdW-DF2 has dispersion. The cell keeps the untreated lattice, so a modified layer can be strained. Energies have no zero-point, thermal or spin–orbit terms, and none is a barrier. Against measurements, r²SCAN+rVV10 overbound atoms on metals by a mean 12% of their bonds (28% for halogens), where RPBE erred by 5%, and its shifts of levels were off by 38%. Both missed our marks."], "members": [{"member": "bare NiAl(110), at 26.0 per nm²", "note": "Back bonds broken in the cell: 56. Added atoms that lie beneath a neighbour: 9. Atoms other than H, N, O, S and halogens that lie over 1.2 Å from the starting places that they best match: 8 Al (up to 5.6 Å; 8 lifted by over 1.5 Å, and at most 5.6) and 6 Ni (up to 2.5 Å). With so many moved, another matching of the atoms could give far fewer broken and new bonds. New bonds among the surface's own atoms: 22 Ni–Ni and 5 Al–Ni.", "r²SCAN+rVV10": -4.5, "RPBE": -3.87, "rev-vdW-DF2": -4.25}, {"member": "bare RuAl(110), at 23.9 per nm²", "note": "Back bonds broken in the cell: 50. Added atoms that lie beneath a neighbour: 10. Atoms other than H, N, O, S and halogens that lie over 1.2 Å from the starting places that they best match: 6 Al (up to 4.6 Å; 6 lifted by over 1.5 Å, and at most 3.7) and 4 Ru (up to 2.4 Å). With so many moved, another matching of the atoms could give far fewer broken and new bonds. New bonds among the surface's own atoms: 20 Ru–Ru. Its own record lists a doubt.", "r²SCAN+rVV10": -4.25, "RPBE": -3.66, "rev-vdW-DF2": -3.99}], "agreement": {"margin": 0.03, "all methods": {"on_each_member's_sign": {"agree": 2, "disagree": 0}, "on_each_pair's_order": {"agree": 1, "disagree": 0}}, "RPBE against r²SCAN+rVV10": {"on_each_member's_sign": {"agree": 2, "disagree": 0}, "on_each_pair's_order": {"agree": 1, "disagree": 0}, "mean_difference": 0.61, "mean_absolute_difference_as_percent_of_the_mean_size": 13.9, "mean_absolute_difference_in_changes_between_members_as_percent_of_their_mean_size": 16.0}, "rev-vdW-DF2 against r²SCAN+rVV10": {"on_each_member's_sign": {"agree": 2, "disagree": 0}, "on_each_pair's_order": {"agree": 1, "disagree": 0}, "mean_difference": 0.255, "mean_absolute_difference_as_percent_of_the_mean_size": 5.8, "mean_absolute_difference_in_changes_between_members_as_percent_of_their_mean_size": 4.0}}}, {"quantity": "the change of the work function, in eV", "methods_and_checks": ["r²SCAN+rVV10, on the lowest structures that a search on learned potentials and DFT's relaxations found. A mean or a change counts from the starting surface. RPBE and rev-vdW-DF2 are single points on the r²SCAN+rVV10 structures and lattice, and of those only rev-vdW-DF2 has dispersion. The cell keeps the untreated lattice, so a modified layer can be strained. Energies have no zero-point, thermal or spin–orbit terms, and none is a barrier. Against measurements, r²SCAN+rVV10 overbound atoms on metals by a mean 12% of their bonds (28% for halogens), where RPBE erred by 5%, and its shifts of levels were off by 38%. Both missed our marks. A rebuilt layer's shift of levels depends on the structure that its search ended in, which all the methods share. In 76 such layers a second search moved it by a mean 22% (0.24 eV) in r²SCAN+rVV10, and by up to 2 eV, with a change of sign. It moved 78 plain overlayers' shifts by a mean 4%, and seven of those by 0.05 to 0.5 eV."], "members": [{"member": "bare NiAl(110), at 26.0 per nm²", "r²SCAN+rVV10": 1.16, "RPBE": 1.21, "rev-vdW-DF2": 1.27}, {"member": "bare RuAl(110), at 23.9 per nm²", "note": "Its own record lists a doubt.", "r²SCAN+rVV10": 1.57, "RPBE": 1.56, "rev-vdW-DF2": 1.56}], "agreement": {"margin": 0.03, "all methods": {"on_each_member's_sign": {"agree": 2, "disagree": 0}, "on_each_pair's_order": {"agree": 1, "disagree": 0}}, "RPBE against r²SCAN+rVV10": {"on_each_member's_sign": {"agree": 2, "disagree": 0}, "on_each_pair's_order": {"agree": 1, "disagree": 0}, "mean_difference": 0.02, "mean_absolute_difference_as_percent_of_the_mean_size": 2.2, "mean_absolute_difference_in_changes_between_members_as_percent_of_their_mean_size": 14.6}, "rev-vdW-DF2 against r²SCAN+rVV10": {"on_each_member's_sign": {"agree": 2, "disagree": 0}, "on_each_pair's_order": {"agree": 1, "disagree": 0}, "mean_difference": 0.05, "mean_absolute_difference_as_percent_of_the_mean_size": 4.4, "mean_absolute_difference_in_changes_between_members_as_percent_of_their_mean_size": 29.3}}}]}